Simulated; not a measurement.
{"subject": "A step of wet etching: the Si–O bond of Si(C₂H₅)(OH)₂–OSiH₃, attacked in water by water, helped by H₃PO₄, with 3 further water molecules", "context": "The cluster is a free molecule that stands for one site of a low-k film or a silane's monolayer, with no lattice to hold it. The etchant is met in hot phosphoric acid. Clusters and etchants are crossed systematically, so this needn't be a workable etch, and one step's rate isn't a film's etch rate.", "cluster_smiles": "CC[Si:1](O)(O)[O:2][SiH3]", "etchant_smiles": "[OH2:3].OP(O)(O)=O", "numbered_atoms": "1 is the centre, 2 leaves it, and 3 or an atom like it attacks. Protons on N, O, S and halogens are free to move, so the names are of the starting forms.", "total_charge": 0, "method": {"search": "A learned potential (OrbMol-v2), with a correction for the solvent that we fitted to DFT, searched at random for the complexes, intermediates and saddles, with protons passing directly or by way of the other molecules. It kept only paths on which the named etchant breaks the named bond, though a water may bind the centre too, and which leave the cluster's other bonds whole. So an attack by another of the molecules, on another bond or on a capping group may be faster. Most of that search ran on a quicker network that we taught to copy the potential, which then refined the lowest. All structures are closed shells, so no path by way of radicals, or of the solid's own electrons and holes, was searched.", "structures_and_vibrations": "B3LYP-D4 in PySCF, in a C-PCM continuum of water with SMD's radii (but at least 2 Å for metals), then converged the lowest candidates, followed each saddle downhill to both its ends by relaxations in short steps, and gave the vibrations, by differences of its forces. Its basis is def2-SVP on H to F, and def2-TZVP on heavier atoms without the main groups' f functions, with diffuse functions on N, chalcogens and halogens. Every structure, vibration and energy here is from DFT or beyond. ", "energies": "Final energies are single points by PySCF, in the def2-TZVPD basis with density fitting, in SMD's continuum of water at 25 °C, with SMD18's radii for Br and I and at least 2 Å for each metal. Elements past Kr have def2's scalar-relativistic core potentials, and there is no other relativity, no spin–orbit coupling and no counterpoise correction. The second continuum is C-PCM, with 1.2 times the van der Waals radii (1.32 Å for H, and at least 2.4 Å for metals) and no surface tensions. The values in a vacuum are on the same structures. There most ions with two or more negative charges don't bind their last electrons, which only the basis holds in. CCSD(T) is a composite estimate of its basis limit in a vacuum, with ωB97M-V's solvation energy added: Hartree–Fock in quadruple zeta, MP2's correlation extrapolated from triple and quadruple zeta (both by PySCF), and Psi4's DLPNO-CCSD(T) less its local MP2 in triple zeta, with its normal cut-offs, but for a tight one on pairs and looser ones on triples. The bases are jun-cc-pV(n+d)Z for H, B to F and Al to Cl, cc-pwCVnZ for the d block, and aug-cc-pwCVnZ less its highest diffuse shell for the heavier p block, with core potentials from Cu on. The d block's outer cores and the heavier p block's d shells are correlated, and other cores are frozen. On 14 small reactions of ours, the local approximation was 0.014 eV (0.6% of their mean size) from canonical CCSD(T) on average, and at most 0.04 eV (3%), and bound every complex a little too weakly.", "charges_and_bond_orders": "Charges, Wiberg's bond orders (both in intrinsic atomic orbitals) and frontier levels are ωB97M-V's in SMD. Atoms are numbered by their lines in that point's own structure, and angles are in degrees.", "free_energies": "A free energy adds to each method's energy the zero-point and thermal terms of a rigid rotor and harmonic oscillator, with Grimme's free-rotor entropy for soft modes, at 1 mol/L. Each state is the lowest arrangement that was found for it, with no symmetry number or entropy of conformers, so values are for one bond. Changes of conformer and of hydrogen bonds, the moves of protons away from an intermediate's centre or within the reactants' and products' complexes, and a metal's uptake of water are all taken to be fast.", "barriers_and_rates": "The barrier is the largest rise in free energy along the path, from the separate reactants, their complex, or any intermediate that is reached before that rise's top. B3LYP-D4, with estimated thermal terms, judges which minima off the path are so reached. But where such a minimum seemed deep enough to raise the barrier, and its way in lay within about 30 kJ/mol of that top, ωB97M-V at 25 °C settles it for all methods. Every method's barrier is along the path that is lowest by ωB97M-V, which needn't be its own lowest. Rates are Eyring's, with no tunnelling or recrossing. The continuum is that of pure water at 25 °C at every temperature, which is a rough stand-in for a hot or concentrated bath, and its own entropy is counted in the energy. Bringing molecules together costs a gas's entropy here, so a barrier from the separate reactants probably grows too fast with temperature, by roughly 15 kJ/mol in 100 K, and these rates give no reliable activation energy."}, "known_errors": "These calculations missed their check against measurements, in every method. On 31 measured rates of molecules in water, ωB97M-V's barriers are 13 kJ/mol (17%) off on average, which is over a hundredfold in rate. It orders 49 of 53 clearly different pairs of molecules' rates rightly, but its differences are about as far off as the measured ones are large. Against 19 etch rates of Si, Ge and their compounds, each taken as one site's barrier, it's 27 kJ/mol (30%) off, and orders only 16 of 21 clear pairs rightly, so it doesn't predict selectivities. Its 22 activation energies are 30 kJ/mol (51%) too low on average. No molecule tested an oxidation, fluoride's attack on Si, or any bond of Si or Ge but Si–O, and nothing tested HfO₂, ZrO₂, a low-k film or any III–V compound but AlN. For Si–O bonds, ωB97M-V's barriers are 13 kJ/mol (19%) too high on average for four methylsiloxanes with H₃O⁺ and OH⁻, but 30 (30%) too low against six etch rates of silica. Water's own path also runs in such a bath, so a barrier above water's doesn't mean that this etchant slows the step. In our own tests, three new searches in place of the one, with an earlier and less thorough way of following them up, moved 102 barriers by 4 kJ/mol (6%) on average, 13 of them by over 10, and by at most 26. Converging and vibrating the structures again in a triple-zeta basis on every atom moved 21 smaller cases' barriers by 1.2 kJ/mol (1.4%) on average, and by at most 4. The forces leave out the grid's response. Adding it, on a finer grid, moved 34 structures' free energies by 0.3 kJ/mol on average (0.4% of a typical barrier), and by at most 3.", "separate_reactants": {"about": "The zero of every level is the cluster alone at 1 mol/L, and the etchant together with its waters at 1 mol/L, each in the continuum.", "cluster": {"centre": "Si3", "centre's_charge": 1.85, "centre's_neighbours": [{"atoms": "Si3–O6", "group": "O(Si), which leaves", "length_ang": 1.635, "bond_order": 0.72, "charge": -1.02, "hydrogen_bonds_accepted": 0}, {"atoms": "Si3–C2", "group": "CH₂(C)", "length_ang": 1.848, "bond_order": 0.78, "charge": -0.75, "angle_from_the_leaving_atom": 112}, {"atoms": "Si3–O4", "group": "OH", "length_ang": 1.654, "bond_order": 0.74, "charge": -0.92, "hydrogen_bonds_accepted": 0, "angle_from_the_leaving_atom": 104}, {"atoms": "Si3–O5", "group": "OH", "length_ang": 1.647, "bond_order": 0.76, "charge": -0.91, "hydrogen_bonds_accepted": 0, "angle_from_the_leaving_atom": 110}], "highest_filled_eV": -10.546, "lowest_empty_eV": 0.772}, "etchant_with_its_waters": {"molecules": "H₃PO₄ + 4 H₂O", "highest_filled_eV": -11.133}}, "mechanism": "associative: the centre takes a new group, and the bond breaks afterwards", "lowest_path_found": [{"point": "the reactants' complex", "molecules": "Si₂C₂H₁₀O₃ + H₃PO₄ + 4 H₂O", "free_energy_at_25_C_kJ_per_mol": {"ωB97M-V": 19.9, "PBE0-D3(BJ)": 12.3, "r²SCAN-D4": 13.4, "LC-ωPBE-D3(BJ)": 17.8, "ωB97M-V in C-PCM": 18.2}, "energy_without_thermal_terms_by_ωB97M-V_kJ_per_mol": -45.0, "centre": "Si3", "centre's_charge": 1.84, "centre's_neighbours": [{"atoms": "Si3–O6", "group": "O(Si), which leaves", "length_ang": 1.634, "bond_order": 0.74, "charge": -1.01, "hydrogen_bonds_accepted": 0}, {"atoms": "Si3–C2", "group": "CH₂(C)", "length_ang": 1.846, "bond_order": 0.79, "charge": -0.74, "angle_from_the_leaving_atom": 111}, {"atoms": "Si3–O4", "group": "OH", "length_ang": 1.655, "bond_order": 0.73, "charge": -0.87, "hydrogen_bonds_accepted": 1, "angle_from_the_leaving_atom": 110}, {"atoms": "Si3–O5", "group": "OH", "length_ang": 1.649, "bond_order": 0.72, "charge": -0.89, "hydrogen_bonds_accepted": 1, "angle_from_the_leaving_atom": 108}]}, {"point": "saddle 1", "what": "Between the two ends of its descents, Si3–O16 forms.", "unstable_mode_per_cm": "110i", "that_mode_mostly_changes": ["Si3–O16"], "free_energy_at_25_C_kJ_per_mol": {"ωB97M-V": 74.6, "PBE0-D3(BJ)": 77.4, "r²SCAN-D4": 75.3, "LC-ωPBE-D3(BJ)": 77.8, "ωB97M-V in C-PCM": 77.6}, "energy_without_thermal_terms_by_ωB97M-V_kJ_per_mol": 6.8, "centre": "Si3", "centre's_charge": 1.78, "centre's_neighbours": [{"atoms": "Si3–O6", "group": "O(Si), which leaves", "length_ang": 1.699, "bond_order": 0.63, "charge": -1.01, "hydrogen_bonds_accepted": 1}, {"atoms": "Si3–C2", "group": "CH₂(C)", "length_ang": 1.858, "bond_order": 0.81, "charge": -0.71, "angle_from_the_leaving_atom": 104}, {"atoms": "Si3–O4", "group": "OH", "length_ang": 1.675, "bond_order": 0.7, "charge": -0.84, "hydrogen_bonds_accepted": 1, "angle_from_the_leaving_atom": 98}, {"atoms": "Si3–O5", "group": "OH", "length_ang": 1.679, "bond_order": 0.69, "charge": -0.85, "hydrogen_bonds_accepted": 1, "angle_from_the_leaving_atom": 97}, {"atoms": "Si3–O16", "group": "OH₂", "length_ang": 2.323, "bond_order": 0.2, "charge": -0.76, "hydrogen_bonds_accepted": 0, "angle_from_the_leaving_atom": 173}]}, {"point": "intermediate 1", "what": "an adduct", "molecules": "Si₂C₂H₁₂O₄ + H₃PO₄ + 3 H₂O", "free_energy_at_25_C_kJ_per_mol": {"ωB97M-V": 72.5, "PBE0-D3(BJ)": 73.0, "r²SCAN-D4": 69.9, "LC-ωPBE-D3(BJ)": 71.6, "ωB97M-V in C-PCM": 75.9}, "energy_without_thermal_terms_by_ωB97M-V_kJ_per_mol": 2.0, "centre": "Si3", "centre's_charge": 1.76, "centre's_neighbours": [{"atoms": "Si3–O6", "group": "O(Si), which leaves", "length_ang": 1.751, "bond_order": 0.57, "charge": -1.01, "hydrogen_bonds_accepted": 1}, {"atoms": "Si3–C2", "group": "CH₂(C)", "length_ang": 1.87, "bond_order": 0.79, "charge": -0.7, "angle_from_the_leaving_atom": 99}, {"atoms": "Si3–O4", "group": "OH", "length_ang": 1.691, "bond_order": 0.68, "charge": -0.85, "hydrogen_bonds_accepted": 1, "angle_from_the_leaving_atom": 94}, {"atoms": "Si3–O5", "group": "OH", "length_ang": 1.694, "bond_order": 0.68, "charge": -0.85, "hydrogen_bonds_accepted": 1, "angle_from_the_leaving_atom": 92}, {"atoms": "Si3–O16", "group": "OH₂", "length_ang": 1.982, "bond_order": 0.35, "charge": -0.72, "hydrogen_bonds_accepted": 0, "angle_from_the_leaving_atom": 173}]}, {"point": "saddle 2", "what": "Between the two ends of its descents, Si3–O6 breaks, H28 moves from O5 to O8 and H30 moves from O11 to O6.", "unstable_mode_per_cm": "299i", "that_mode_mostly_changes": ["O8–H28", "O5–H28"], "free_energy_at_25_C_kJ_per_mol": {"ωB97M-V": 100.3, "PBE0-D3(BJ)": 95.1, "r²SCAN-D4": 87.2, "LC-ωPBE-D3(BJ)": 96.7, "ωB97M-V in C-PCM": 108.5}, "energy_without_thermal_terms_by_ωB97M-V_kJ_per_mol": 26.7, "centre": "Si3", "centre's_charge": 1.77, "centre's_neighbours": [{"atoms": "Si3–O6", "group": "OH(Si), which leaves", "length_ang": 1.971, "bond_order": 0.36, "charge": -0.86, "hydrogen_bonds_accepted": 0}, {"atoms": "Si3–C2", "group": "CH₂(C)", "length_ang": 1.864, "bond_order": 0.8, "charge": -0.72, "angle_from_the_leaving_atom": 91}, {"atoms": "Si3–O4", "group": "OH", "length_ang": 1.678, "bond_order": 0.7, "charge": -0.85, "hydrogen_bonds_accepted": 1, "angle_from_the_leaving_atom": 84}, {"atoms": "Si3–O5", "group": "OH₂", "length_ang": 1.837, "bond_order": 0.47, "charge": -0.74, "hydrogen_bonds_accepted": 0, "angle_from_the_leaving_atom": 169}, {"atoms": "Si3–O16", "group": "OH", "length_ang": 1.671, "bond_order": 0.72, "charge": -0.87, "hydrogen_bonds_accepted": 1, "angle_from_the_leaving_atom": 87}], "other_changing_bonds": [{"atoms": "O5–H28", "length_ang": 1.137, "bond_order": 0.5}, {"atoms": "O6–H30", "length_ang": 1.072, "bond_order": 0.57}, {"atoms": "O8–H28", "length_ang": 1.302, "bond_order": 0.34}, {"atoms": "O11–H30", "length_ang": 1.403, "bond_order": 0.26}]}, {"point": "the products' complex", "molecules": "SiC₂H₈O₃ + H₃PO₄ + SiH₄O + 3 H₂O", "free_energy_at_25_C_kJ_per_mol": {"ωB97M-V": 39.5, "PBE0-D3(BJ)": 28.9, "r²SCAN-D4": 29.6, "LC-ωPBE-D3(BJ)": 38.0, "ωB97M-V in C-PCM": 35.9}, "energy_without_thermal_terms_by_ωB97M-V_kJ_per_mol": -26.2, "centre": "Si3", "centre's_charge": 1.83, "centre's_neighbours": [{"atoms": "Si3–O6", "group": "OH(Si), which leaves", "length_ang": 3.671, "bond_order": 0, "charge": -0.9, "hydrogen_bonds_accepted": 1}, {"atoms": "Si3–C2", "group": "CH₂(C)", "length_ang": 1.85, "bond_order": 0.79, "charge": -0.74}, {"atoms": "Si3–O4", "group": "OH", "length_ang": 1.626, "bond_order": 0.81, "charge": -0.93, "hydrogen_bonds_accepted": 0}, {"atoms": "Si3–O5", "group": "OH", "length_ang": 1.66, "bond_order": 0.7, "charge": -0.88, "hydrogen_bonds_accepted": 1}, {"atoms": "Si3–O16", "group": "OH", "length_ang": 1.664, "bond_order": 0.7, "charge": -0.88, "hydrogen_bonds_accepted": 1}]}], "barrier": {"at_25_C_kJ_per_mol": {"ωB97M-V": 100.3, "PBE0-D3(BJ)": 95.1, "r²SCAN-D4": 87.2, "LC-ωPBE-D3(BJ)": 96.7, "ωB97M-V in C-PCM": 108.5}, "range_over_the_methods_kJ_per_mol": 21.3, "that_range_as_percent_of_ωB97M-V's_barrier": 21, "by_ωB97M-V_it_runs": "from the separate reactants to saddle 2", "its_parts_by_ωB97M-V_kJ_per_mol": {"energy_in_a_vacuum": -9.2, "the_continuum": 35.9, "zero_point_energy": 8.6, "thermal_enthalpy": -6.7, "minus_T_times_entropy": 71.7}, "the_same_rise_by_the_structures'_B3LYP-D4_kJ_per_mol": 103.9}, "rates": [{"celsius": 25, "barrier_by_ωB97M-V_kJ_per_mol": 100.3, "log10_of_the_rate_per_second_with_1_mol_per_L_of_etchant": {"ωB97M-V": -4.8, "PBE0-D3(BJ)": -3.9, "r²SCAN-D4": -2.5, "LC-ωPBE-D3(BJ)": -4.2, "ωB97M-V in C-PCM": -6.2}, "log10_of_the_dilute_rate_constant_from_the_separate_reactants_by_ωB97M-V_L_per_mol_s": -4.8}, {"celsius": 80, "barrier_by_ωB97M-V_kJ_per_mol": 113.4, "log10_of_the_rate_per_second_with_1_mol_per_L_of_etchant": {"ωB97M-V": -3.9, "PBE0-D3(BJ)": -3.1, "r²SCAN-D4": -2.0, "LC-ωPBE-D3(BJ)": -3.4, "ωB97M-V in C-PCM": -5.1}}, {"celsius": 160, "barrier_by_ωB97M-V_kJ_per_mol": 132.4, "log10_of_the_rate_per_second_with_1_mol_per_L_of_etchant": {"ωB97M-V": -3.0, "PBE0-D3(BJ)": -2.4, "r²SCAN-D4": -1.4, "LC-ωPBE-D3(BJ)": -2.6, "ωB97M-V in C-PCM": -4.0}}], "another_path": {"mechanism": "associative: the centre takes a new group, and the bond breaks afterwards", "points": ["the reactants' complex", {"point": "saddle 3", "what": "Between the two ends of its descents, Si3–O15 forms and H31 moves from O12 to O6.", "unstable_mode_per_cm": "598i", "that_mode_mostly_changes": ["O12–H31", "O6–H31"], "free_energy_at_25_C_kJ_per_mol": {"ωB97M-V": 89.4, "PBE0-D3(BJ)": 89.7, "r²SCAN-D4": 85.8, "LC-ωPBE-D3(BJ)": 87.7, "ωB97M-V in C-PCM": 89.8}, "energy_without_thermal_terms_by_ωB97M-V_kJ_per_mol": 32.8, "note": "By ωB97M-V, with the thermal terms, it lies under a neighbouring minimum, and so is no barrier from that side.", "centre": "Si3", "centre's_charge": 1.76, "centre's_neighbours": [{"atoms": "Si3–O6", "group": "OH(Si), which leaves", "length_ang": 1.849, "bond_order": 0.44, "charge": -0.91, "hydrogen_bonds_accepted": 0}, {"atoms": "Si3–C2", "group": "CH₂(C)", "length_ang": 1.87, "bond_order": 0.78, "charge": -0.72, "angle_from_the_leaving_atom": 93}, {"atoms": "Si3–O4", "group": "OH", "length_ang": 1.662, "bond_order": 0.73, "charge": -0.89, "hydrogen_bonds_accepted": 1, "angle_from_the_leaving_atom": 94}, {"atoms": "Si3–O5", "group": "OH", "length_ang": 1.669, "bond_order": 0.72, "charge": -0.89, "hydrogen_bonds_accepted": 0, "angle_from_the_leaving_atom": 87}, {"atoms": "Si3–O15", "group": "OH₂", "length_ang": 1.953, "bond_order": 0.39, "charge": -0.72, "hydrogen_bonds_accepted": 0, "angle_from_the_leaving_atom": 176}], "other_changing_bonds": [{"atoms": "O6–H31", "length_ang": 1.198, "bond_order": 0.41}, {"atoms": "O12–H31", "length_ang": 1.21, "bond_order": 0.41}]}, {"point": "intermediate 2", "what": "an adduct", "molecules": "Si₂C₂H₁₃O₄⁺ + H₂PO₄⁻ + 3 H₂O", "free_energy_at_25_C_kJ_per_mol": {"ωB97M-V": 101.5, "PBE0-D3(BJ)": 99.0, "r²SCAN-D4": 93.8, "LC-ωPBE-D3(BJ)": 99.3, "ωB97M-V in C-PCM": 107.9}, "energy_without_thermal_terms_by_ωB97M-V_kJ_per_mol": 26.7, "centre": "Si3", "centre's_charge": 1.76, "centre's_neighbours": [{"atoms": "Si3–O6", "group": "OH(Si), which leaves", "length_ang": 2.009, "bond_order": 0.34, "charge": -0.86, "hydrogen_bonds_accepted": 0}, {"atoms": "Si3–C2", "group": "CH₂(C)", "length_ang": 1.864, "bond_order": 0.8, "charge": -0.71, "angle_from_the_leaving_atom": 91}, {"atoms": "Si3–O4", "group": "OH", "length_ang": 1.633, "bond_order": 0.81, "charge": -0.91, "hydrogen_bonds_accepted": 0, "angle_from_the_leaving_atom": 91}, {"atoms": "Si3–O5", "group": "OH", "length_ang": 1.676, "bond_order": 0.69, "charge": -0.86, "hydrogen_bonds_accepted": 1, "angle_from_the_leaving_atom": 87}, {"atoms": "Si3–O16", "group": "OH₂", "length_ang": 1.871, "bond_order": 0.42, "charge": -0.7, "hydrogen_bonds_accepted": 0, "angle_from_the_leaving_atom": 175}]}, {"point": "saddle 4", "what": "Between the two ends of its descents, Si3–O6 breaks, H34 moves from O15 to O13 and H36 moves from O16 to O15.", "unstable_mode_per_cm": "599i", "that_mode_mostly_changes": ["O16–H36", "O15–H36"], "free_energy_at_25_C_kJ_per_mol": {"ωB97M-V": 97.9, "PBE0-D3(BJ)": 95.5, "r²SCAN-D4": 88.8, "LC-ωPBE-D3(BJ)": 95.6, "ωB97M-V in C-PCM": 104.1}, "energy_without_thermal_terms_by_ωB97M-V_kJ_per_mol": 30.9, "note": "By ωB97M-V, with the thermal terms, it lies under a neighbouring minimum, and so is no barrier from that side.", "centre": "Si3", "centre's_charge": 1.77, "centre's_neighbours": [{"atoms": "Si3–O6", "group": "OH(Si), which leaves", "length_ang": 2.048, "bond_order": 0.3, "charge": -0.84, "hydrogen_bonds_accepted": 0}, {"atoms": "Si3–C2", "group": "CH₂(C)", "length_ang": 1.866, "bond_order": 0.78, "charge": -0.72, "angle_from_the_leaving_atom": 88}, {"atoms": "Si3–O4", "group": "OH", "length_ang": 1.66, "bond_order": 0.73, "charge": -0.89, "hydrogen_bonds_accepted": 0, "angle_from_the_leaving_atom": 82}, {"atoms": "Si3–O5", "group": "OH", "length_ang": 1.664, "bond_order": 0.72, "charge": -0.87, "hydrogen_bonds_accepted": 1, "angle_from_the_leaving_atom": 87}, {"atoms": "Si3–O16", "group": "OH", "length_ang": 1.801, "bond_order": 0.51, "charge": -0.77, "hydrogen_bonds_accepted": 1, "angle_from_the_leaving_atom": 177}], "other_changing_bonds": [{"atoms": "O13–H34", "length_ang": 1.512, "bond_order": 0.19}, {"atoms": "O15–H34", "length_ang": 1.031, "bond_order": 0.64}, {"atoms": "O15–H36", "length_ang": 1.204, "bond_order": 0.42}, {"atoms": "O16–H36", "length_ang": 1.215, "bond_order": 0.41}]}, "the products' complex"], "barrier_at_25_C_kJ_per_mol": {"ωB97M-V": 101.5, "PBE0-D3(BJ)": 99.0, "r²SCAN-D4": 93.8, "LC-ωPBE-D3(BJ)": 99.3, "ωB97M-V in C-PCM": 107.9}}, "net_reaction": {"about": "That bond's reaction with the neutral reagent, between separate molecules in the continuum with no explicit water, each at 1 mol/L but for water, which is pure. Against eight measured equilibria, ωB97M-V's net reactions are 28 kJ/mol (109%) too favourable for the four in which HF replaces a borate's OH, and 6 (47%) off on average for the rest.", "smiles": "CC[Si](O)(O)O[SiH3] + O >> CC[Si](O)(O)O + O[SiH3]", "free_energy_at_25_C_kJ_per_mol": {"ωB97M-V": 6.6, "PBE0-D3(BJ)": 7.0, "r²SCAN-D4": 5.7, "LC-ωPBE-D3(BJ)": 8.8, "CCSD(T)": 8.4, "ωB97M-V in C-PCM": 7.5}, "energy_without_thermal_terms_by_ωB97M-V_kJ_per_mol": 20.6}, "other_saddles_or_held_points": {"about": "These are the structures' own B3LYP-D4 energies, with no thermal terms, above the reactants' complex. None is on the paths above.", "list": [{"between": ["intermediate 1", "an adduct"], "is_a_saddle": true, "energy_kJ_per_mol": 82.8, "changing_bonds_ang": ["O–H 1.30", "O–H 1.14"]}, {"between": ["the products' complex", "an adduct"], "is_a_saddle": true, "energy_kJ_per_mol": 83.8, "changing_bonds_ang": ["Si–O 1.96", "O–H 1.24", "O–H 1.18"]}]}, "starts_in_the_search": 9284, "series": ["Si(OH)₂R–OSiH₃, in which what changes is the group R on the centre", "Si(C₂H₅)(OH)₂–OSiH₃ with each etchant"], "structures_ang": {"the separate cluster": ["C 0.124 -1.518 -1.472", "C 1.119 -0.383 -1.182", "Si 0.474 0.916 -0.036", "O -0.852 1.711 -0.622", "O 1.714 1.959 0.257", "O -0.049 0.277 1.375", "Si -1.311 -0.297 2.260", "H -0.164 -2.048 -0.550", "H -0.801 -1.138 -1.935", "H 0.556 -2.263 -2.159", "H 2.049 -0.786 -0.744", "H 1.422 0.115 -2.121", "H -0.787 2.138 -1.489", "H 1.558 2.733 0.820", "H -1.802 0.764 3.173", "H -0.834 -1.451 3.057", "H -2.413 -0.728 1.367"], "the reactants' complex": ["C -1.087 1.485 -2.148", "C 0.178 0.610 -2.112", "Si 1.259 0.900 -0.645", "O 2.367 -0.328 -0.593", "O 0.464 0.860 0.798", "O 2.021 2.341 -0.769", "Si 2.436 3.773 -0.069", "O 1.244 -2.826 -0.838", "O -1.235 -3.561 1.956", "P -1.404 -2.106 1.397", "O -1.203 -2.120 -0.166", "O -0.185 -1.322 2.010", "O -2.745 -1.565 1.729", "O 1.045 -4.587 1.276", "O -3.564 0.914 0.934", "O -1.439 2.528 1.417", "H -1.752 1.261 -1.300", "H -1.660 1.318 -3.073", "H -0.841 2.559 -2.100", "H 0.793 0.783 -3.013", "H -0.096 -0.458 -2.131", "H 3.071 -0.304 0.074", "H -0.245 1.547 1.012", "H 3.836 3.700 0.412", "H 1.533 4.063 1.070", "H 2.317 4.841 -1.089", "H 1.391 -3.171 -1.732", "H -0.287 -2.403 -0.484", "H -0.335 -3.996 1.744", "H 1.755 -1.983 -0.781", "H 0.066 -0.456 1.542", "H 1.278 -3.992 0.524", "H 1.739 -4.449 1.940", "H -3.710 0.862 -0.022", "H -3.268 0.006 1.195", "H -2.252 1.989 1.223", "H -1.483 3.285 0.813"], "saddle 1": ["C 2.291 2.646 -0.049", "C 1.538 1.904 -1.166", "Si 0.738 0.327 -0.594", "O -0.598 -0.261 -1.416", "O 0.682 -0.033 1.044", "O 1.845 -0.883 -1.041", "Si 3.324 -1.040 -1.755", "O 0.729 -3.314 -0.187", "O -1.474 -1.059 2.133", "P -2.416 -1.961 1.239", "O -1.623 -3.264 0.879", "O -2.677 -1.173 -0.107", "O -3.682 -2.262 1.931", "O -1.665 1.693 2.839", "O -3.569 1.494 -0.607", "O -0.904 1.785 0.162", "H 3.080 2.017 0.395", "H 1.610 2.944 0.763", "H 2.773 3.558 -0.435", "H 2.235 1.655 -1.985", "H 0.770 2.555 -1.608", "H -0.380 -0.943 -2.072", "H 1.410 -0.605 1.334", "H 3.721 -2.463 -1.642", "H 4.324 -0.185 -1.072", "H 3.255 -0.656 -3.186", "H 1.351 -3.689 0.456", "H -0.695 -3.195 0.460", "H -0.633 -0.696 1.708", "H 1.144 -2.473 -0.484", "H -1.868 -0.851 -0.617", "H -1.861 0.737 2.806", "H -2.527 2.122 2.951", "H -3.816 1.548 -1.543", "H -3.546 0.538 -0.410", "H -1.792 1.707 -0.255", "H -1.096 1.778 1.129"], "intermediate 1": ["C 2.196 2.527 0.742", "C 1.633 1.933 -0.561", "Si 0.640 0.375 -0.270", "O -0.394 -0.217 -1.469", "O 0.352 -0.237 1.283", "O 1.878 -0.819 -0.593", "Si 3.444 -0.869 -1.084", "O 0.815 -3.308 -0.138", "O -1.885 -1.569 1.707", "P -2.635 -2.226 0.474", "O -1.742 -3.404 -0.044", "O -2.712 -1.134 -0.662", "O -3.986 -2.679 0.859", "O -2.702 1.125 2.125", "O -2.317 2.423 -1.885", "O -0.891 1.544 0.197", "H 2.865 1.817 1.254", "H 1.389 2.784 1.446", "H 2.774 3.444 0.548", "H 2.459 1.726 -1.263", "H 0.993 2.675 -1.063", "H 0.022 -0.884 -2.037", "H 1.044 -0.853 1.568", "H 3.888 -2.283 -1.035", "H 4.314 -0.058 -0.196", "H 3.590 -0.367 -2.474", "H 1.180 -3.588 0.715", "H -0.722 -3.296 -0.072", "H -1.011 -1.096 1.529", "H 1.210 -2.418 -0.309", "H -1.834 -0.780 -1.011", "H -2.451 1.508 2.980", "H -2.630 0.159 2.247", "H -2.950 3.123 -1.658", "H -2.865 1.696 -2.221", "H -1.432 1.885 -0.568", "H -1.527 1.342 0.939"], "saddle 2": ["C -1.944 -1.603 3.149", "C -2.121 -1.049 1.730", "Si -0.602 -0.653 0.726", "O -0.093 0.939 0.574", "O 0.678 -0.891 2.021", "O -1.700 -0.251 -0.861", "Si -3.235 0.418 -1.047", "O 2.963 -0.390 1.336", "O 0.140 2.386 -1.631", "P 0.785 1.323 -2.632", "O -0.141 0.131 -2.744", "O 0.708 2.074 -4.039", "O 2.210 1.039 -2.248", "O 2.712 -1.447 -1.118", "O 3.081 2.037 0.175", "O 0.096 -1.873 -0.177", "H -1.422 -0.888 3.804", "H -1.366 -2.542 3.151", "H -2.921 -1.822 3.607", "H -2.713 -1.759 1.127", "H -2.725 -0.124 1.775", "H 0.571 1.246 1.208", "H 0.685 -1.747 2.479", "H -3.326 0.859 -2.455", "H -3.388 1.563 -0.123", "H -4.246 -0.619 -0.750", "H 3.026 -0.865 0.458", "H 1.752 -0.656 1.734", "H -0.002 1.967 -0.736", "H -1.052 -0.100 -1.701", "H 1.406 2.736 -4.182", "H 1.801 -1.716 -0.872", "H 2.577 -0.589 -1.588", "H 2.757 1.739 -0.711", "H 2.448 2.713 0.459", "H -0.401 -2.154 -0.960", "H 3.001 0.569 1.061"], "the products' complex": ["C 1.830 3.614 0.153", "C 1.465 2.688 -1.020", "Si 0.081 1.512 -0.672", "O -0.285 0.660 -2.008", "O 0.441 0.502 0.596", "O 2.299 -1.316 0.079", "Si 3.654 -1.103 -0.854", "O 0.545 -3.244 -0.306", "O -3.022 -1.949 3.083", "P -1.995 -1.734 1.895", "O -1.192 -2.970 1.741", "O -1.214 -0.443 2.309", "O -2.796 -1.412 0.587", "O -1.293 -1.790 -1.816", "O -3.621 0.961 0.268", "O -1.298 2.308 -0.190", "H 2.144 3.038 1.038", "H 0.975 4.242 0.454", "H 2.658 4.291 -0.113", "H 2.342 2.087 -1.320", "H 1.189 3.280 -1.910", "H -0.669 -0.262 -1.936", "H 1.177 -0.157 0.456", "H 4.584 -2.249 -0.697", "H 4.293 0.142 -0.374", "H 3.297 -0.965 -2.288", "H 0.825 -4.165 -0.415", "H -0.066 -3.224 0.476", "H -3.606 -1.194 3.280", "H 1.702 -2.105 -0.083", "H -0.562 -0.065 1.617", "H -0.587 -2.368 -1.450", "H -1.923 -1.712 -1.072", "H -4.189 1.042 -0.514", "H -3.157 -0.445 0.468", "H -2.812 1.496 0.068", "H -1.215 3.012 0.473"], "saddle 3": ["C -1.763 -2.262 -1.061", "C -1.735 -0.937 -0.281", "Si -0.148 0.028 -0.496", "O 0.230 1.256 0.558", "O 0.868 -0.254 -1.789", "O 0.851 -1.225 0.428", "Si 2.266 -1.968 -0.069", "O 1.951 3.240 -0.246", "O 1.790 -1.244 4.560", "P 0.653 -0.540 3.688", "O -0.537 -0.224 4.700", "O 0.209 -1.628 2.712", "O 1.089 0.747 3.082", "O -2.553 0.469 -3.551", "O -1.075 1.396 -1.536", "O 0.417 3.362 -2.480", "H -0.929 -2.920 -0.770", "H -2.699 -2.814 -0.881", "H -1.682 -2.095 -2.147", "H -2.601 -0.317 -0.558", "H -1.840 -1.143 0.798", "H 0.597 1.018 1.446", "H 0.735 0.267 -2.592", "H 2.028 -2.857 -1.226", "H 2.693 -2.784 1.093", "H 3.318 -0.976 -0.376", "H 1.347 2.544 0.111", "H 1.873 3.984 0.372", "H 2.190 -0.676 5.242", "H -0.895 -0.994 5.176", "H 0.512 -1.449 1.555", "H -3.502 0.602 -3.398", "H -2.450 -0.495 -3.615", "H -1.642 1.053 -2.285", "H -0.535 2.162 -1.903", "H -0.060 4.203 -2.552", "H 1.029 3.470 -1.707"], "intermediate 2": ["C 2.650 2.571 0.339", "C 1.557 2.405 -0.730", "Si 0.275 1.127 -0.286", "O -0.797 0.530 -1.364", "O 0.263 0.551 1.287", "O 1.563 -0.355 -0.712", "Si 2.636 -0.525 -2.000", "O 1.138 -2.482 0.556", "O -3.364 -2.818 2.163", "P -2.484 -1.879 1.205", "O -1.491 -2.715 0.432", "O -1.716 -0.973 2.273", "O -3.455 -1.067 0.402", "O -0.989 -2.024 -2.149", "O -3.401 1.574 0.494", "O -1.028 2.385 0.187", "H 2.225 2.910 1.297", "H 3.401 3.314 0.026", "H 3.179 1.625 0.532", "H 2.012 2.147 -1.702", "H 1.049 3.368 -0.901", "H -0.722 -0.399 -1.702", "H 1.033 0.035 1.570", "H 2.919 -1.971 -2.122", "H 3.874 0.231 -1.713", "H 1.987 -0.004 -3.222", "H 1.435 -2.411 1.476", "H 0.144 -2.591 0.595", "H -2.850 -3.484 2.651", "H 1.388 -1.238 -0.171", "H -1.005 -0.387 1.892", "H -0.229 -2.544 -2.450", "H -1.193 -2.362 -1.240", "H -3.432 0.573 0.486", "H -3.763 1.840 1.354", "H -2.003 2.047 0.342", "H -0.807 2.998 0.907"], "saddle 4": ["C 0.044 1.608 -2.685", "C -0.505 0.959 -1.402", "Si 0.628 1.167 0.066", "O 2.007 2.083 -0.062", "O 0.512 0.166 1.390", "O 1.835 -0.256 -0.778", "Si 3.484 -0.174 -1.089", "O 0.610 -2.535 -0.675", "O -3.815 -2.243 1.700", "P -2.676 -1.396 0.944", "O -1.943 -2.265 -0.037", "O -1.729 -0.981 2.159", "O -3.378 -0.181 0.394", "O 1.942 -2.123 1.710", "O -2.748 2.183 1.086", "O -0.356 2.453 0.854", "H 1.018 1.181 -2.970", "H 0.185 2.693 -2.561", "H -0.645 1.459 -3.531", "H -0.672 -0.116 -1.568", "H -1.490 1.389 -1.166", "H 1.944 3.011 0.204", "H 1.107 -0.623 1.475", "H 4.232 0.133 0.148", "H 3.745 0.839 -2.130", "H 3.862 -1.519 -1.583", "H -0.360 -2.424 -0.451", "H 0.658 -3.159 -1.415", "H -3.525 -3.123 1.990", "H 1.375 -1.160 -0.837", "H -0.890 -0.509 1.878", "H 1.527 -2.550 0.929", "H 1.595 -2.602 2.478", "H -3.011 1.219 0.831", "H -2.993 2.305 2.018", "H -1.556 2.313 0.982", "H -0.017 2.777 1.705"]}, "run_times": ["search by a learned potential (OrbMol-v2) plus a model of solvation (37 atoms): 1,646 s on 32 vCPUs (AMD EPYC).", "convergence of saddles, with the descents to their ends, by B3LYP-D4 in C-PCM water, in PySCF, 8 runs (37 atoms): 903 to 1,520 s each on 16 vCPUs (AMD EPYC, Intel Xeon).", "relaxation of the lowest candidates by B3LYP-D4 in C-PCM water, in PySCF, 5 runs (37 atoms): 263 to 948 s each on 16 vCPUs (AMD EPYC, Intel Xeon).", "vibrations by B3LYP-D4 in C-PCM water, in PySCF, 9 runs (37 atoms): 1,358 to 1,819 s each on 32 vCPUs (AMD EPYC, Intel Xeon).", "def2-TZVPD single points in PySCF, in four functionals in SMD water, and in ωB97M-V also in C-PCM and a vacuum, 13 runs (37 atoms): 1,281 to 2,122 s each on 8 vCPUs (AMD EPYC, Intel Xeon).", "search by a learned potential (OrbMol-v2) plus a model of solvation, 4 runs (14 to 20 atoms): 41 to 636 s each on 16 vCPUs (AMD EPYC, Intel Xeon).", "relaxation of the lowest candidates by B3LYP-D4 in C-PCM water, in PySCF, 4 runs (3 to 17 atoms): 17 to 283 s each on 4 vCPUs (AMD EPYC, Intel Xeon).", "vibrations by B3LYP-D4 in C-PCM water, in PySCF, 3 runs (17 to 20 atoms): 206 to 352 s each on 16 vCPUs (AMD EPYC, Intel Xeon).", "relaxation of the lowest candidates by B3LYP-D4 in C-PCM water, in PySCF, 2 runs (20 atoms): 146 to 182 s each on 8 vCPUs (AMD EPYC).", "def2-TZVPD single points in PySCF, in four functionals in SMD water, and in ωB97M-V also in C-PCM and a vacuum, 6 runs (3 to 20 atoms): 18 to 464 s each on 4 vCPUs (AMD EPYC, Intel Xeon).", "search by a learned potential (OrbMol-v2) plus a model of solvation, 2 runs (3 to 6 atoms): 10 to 18 s each on 4 vCPUs (AMD EPYC).", "vibrations by B3LYP-D4 in C-PCM water, in PySCF, 3 runs (3 to 14 atoms): 7 to 246 s each on 4 vCPUs (AMD EPYC)."]}